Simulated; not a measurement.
{"formula": "Sr2ScZrO6", "space_group": "P2_1/c", "property": "Bader charges", "method": {"name": "r²SCAN, with Bader's analysis of the density", "program": "our DFT code", "known_error": "In our tests on over 100 crystals, our DFT code's and VASP's mean charges of an element differed by 0.01 e in the median, and by about 0.3 e at most, in perchlorates, where our DFT code's match a calculation with all the electrons."}, "notes": ["A Bader charge is not an oxidation state: in a salt it's usually smaller, and in an alloy it also counts how the atoms share the space.", "Our own script averages the atoms' charges, and gives any maximum of the density on a bond between two like atoms of a non-metal or metalloid to those atoms.", "Electrons between the atoms, as in an electride, count as an atom's unless the density has a maximum there.", "The remaining notes are on the crystal's structure and ground state.", "r²SCAN can give a metal moments that are too large, or that the real one lacks, and can choose the wrong order."], "caution": "The crystal's structure or ground state is in some doubt; see the notes after the results.", "structure": {"cell": {"a": 5.78, "b": 5.831, "c": 10.018, "beta": 125.13}, "sites": [["Sr", "4e", 0.2423, 0.0311, 0.7494], ["Sc", "2a", 0, 0, 0], ["Zr", "2d", 0.5, 0, 0.5], ["O", "4e", 0.1799, 0.2166, 0.4635], ["O", "4e", 0.2468, 0.7181, 0.4625], ["O", "4e", 0.3208, 0.018, 0.2504]], "relaxed_in": "r²SCAN", "starting_structure": "a calculated one from the Alexandria database"}, "values": {"mean_charges_e": {"Sr": 1.62, "Sc": 2.1, "Zr": 2.63, "O": -1.33}, "mean_basin_volumes_Å3": {"Sr": 16.6, "Sc": 8.1, "Zr": 9.8, "O": 14.5}}, "ground_state": {"method": "r²SCAN", "program": "our DFT code", "energy_above_hull_meV_per_atom": 83, "magnetic_order": "ferromagnetic"}, "notes_on_the_results": {"notes": ["The remaining notes are on the crystal's structure and ground state.", "The crystal's carriers and moments are those of holes in its anions' p bands. A functional without exact exchange spreads such holes too far, and so can a hybrid on the same symmetric structure. A real crystal would probably trap them, on single anions or in bonds between two, and not be a magnetic metal."]}, "run_times": {"this_property": ["Our DFT code, r²SCAN single point with Bader charges (20 atoms, 350 k-points, spin-polarised): 77 s on 16 vCPUs (AMD EPYC)."]}}